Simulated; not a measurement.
{"formula": "Ag3F", "space_group": "P2_1/m", "property": "Bader charges", "method": {"name": "r²SCAN, with Bader's analysis of the density", "program": "our DFT code", "known_error": "In our tests on over 100 crystals, our DFT code's and VASP's mean charges of an element differed by 0.01 e in the median, and by about 0.3 e at most, in perchlorates, where our DFT code's match a calculation with all the electrons."}, "notes": ["Sites are numbered by element in the order of the structure's list, and are given only where an element's atoms differ by 0.05 e or more.", "A Bader charge is not an oxidation state: in a salt it's usually smaller, and in an alloy it also counts how the atoms share the space.", "Our own script averages the atoms' charges, and gives any maximum of the density on a bond between two like atoms of a non-metal or metalloid to those atoms.", "Electrons between the atoms, as in an electride, count as an atom's unless the density has a maximum there."], "structure": {"cell": {"a": 5.888, "b": 2.947, "c": 7.467, "beta": 107.11}, "sites": [["Ag", "2e", 0.0697, 0.25, 0.3492], ["Ag", "2e", 0.575, 0.25, 0.3711], ["Ag", "2e", 0.783, 0.25, 0.9287], ["F", "2e", 0.3305, 0.25, 0.8542]], "relaxed_in": "r²SCAN", "starting_structure": "a calculated one from the Alexandria database"}, "values": {"mean_charges_e": {"Ag": 0.25, "F": -0.75}, "charges_of_unlike_sites_e": {"Ag1": 0.13, "Ag2": 0.28, "Ag3": 0.33}, "mean_basin_volumes_Å3": {"Ag": 17.0, "F": 11.0}}, "ground_state": {"method": "r²SCAN", "program": "our DFT code", "energy_above_hull_meV_per_atom": 59, "magnetic_order": "none"}, "run_times": {"this_property": ["Our DFT code, r²SCAN single point with Bader charges (8 atoms, 720 k-points): 12 s on 16 vCPUs (AMD EPYC)."]}}